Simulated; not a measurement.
{"formula": "K2CoSnO4", "space_group": "I-4", "property": "relaxed structure and formation energy", "method": {"name": "r²SCAN+U (U = 2.3 eV on Co)", "program": "dft", "known_error": "On oxides and halides with a U in our tests, it missed measured formation enthalpies by 0.03 eV per atom and volumes by 1% on average. Its competing phases and elements may have used any of our builds. Put on one zero, their energies agreed within 0.13 meV per atom in nine of ten, but about one magnetic run in fifty ended in another state."}, "notes": ["A learned potential took the relaxation's first steps, and DFT finished it. No distortion of lower symmetry was looked for, except any that an order of spins or orbitals brings, so the crystal may be unstable against one.", "The values with spin–orbit coupling rest on a further run, with no atom moved and the spins started along c. All the others leave it out.", "The hull is built from a list of measured and predicted phases of these elements, in the same method. Most of those were relaxed by a learned potential and then loosely by DFT, which in a few left the potential's cell as it was.", "The energies of the metals with a U, and of O₂, F₂ and Cl₂, each have a shift that is fitted to measured formation enthalpies.", "A label such as K1 counts that element's sites, in the structure's order.", "The formation energy is relative to bcc K, Co's fitted energy, grey Sn and O₂'s fitted energy.", "In our tests on oxides, the gap in r²SCAN with a U missed measured ones by 0.5 eV on average, and was about as often too wide as too narrow.", "r²SCAN+U can choose the wrong magnetic order, or give one to a crystal that really has none."], "caution": "Some of these results are doubtful; see the notes after them.", "values": {"formation_energy_eV_per_atom": -1.673, "energy_above_hull_meV_per_atom": 46, "band_gap_eV": 1.67, "gap_is_direct": false, "least_direct_gap_eV": 1.86, "density_g_per_cm3": 4.04, "volume_Å3_per_atom": 16.44, "magnetic_order": "ferromagnetic", "kind_of_order_is_decided_in_this_method": true, "net_moment_μB_per_formula_unit": 3.0, "formation_energy_with_spin_orbit_eV_per_atom": -1.671, "band_gap_with_spin_orbit_eV": 1.66, "dimensions_of_bonding": 3, "is_polar": false, "nearest_neighbours_Å": {"Sn–O": 1.97, "Co–O": 1.98, "K–O": 2.65}, "neighbours": {"K1": "8 O (4 at 2.65 and 4 at 3.40 Å)", "K2": "8 O (4 at 2.78 and 4 at 3.20 Å)", "Co": "4 O at 1.98 Å [CoO₄, with angles of 101 and 129°]", "Sn": "4 O at 1.97 Å [SnO₄ tetrahedron, angles 106 to 118°]", "O": "1 Sn at 1.97 Å, 1 Co at 1.98 Å (Sn–O–Co 126°) and 4 K (2 at 2.65 to 2.78 and 2 at 3.20 to 3.40 Å)"}, "shortest_distances_of_other_pairs_Å": {"K–K": 3.51, "K–Co": 3.51, "K–Sn": 3.51, "Co–Sn": 3.51}, "lowest_mixture_of_other_formulas": [{"formula": "K2SnO3", "space_group": "Pnma", "share_of_atoms": 0.75, "formation_energy_eV_per_atom": -1.855, "structure_is_from": "the Materials Project"}, {"formula": "CoO", "space_group": "P6_3mc", "share_of_atoms": 0.25, "formation_energy_eV_per_atom": -1.233, "structure_is_from": "the Materials Project"}], "energy_above_that_mixture_meV_per_atom": 27}, "structure": {"cell": {"a": 5.931, "c": 7.477}, "sites": [["K", "2a", 0, 0, 0], ["K", "2c", 0, 0.5, 0.25], ["Co", "2b", 0, 0, 0.5], ["Sn", "2d", 0, 0.5, 0.75], ["O", "8g", 0.151, 0.2601, 0.6136]], "relaxed_in": "r²SCAN+U (U = 2.3 eV on Co)", "before_relaxation": {"source": "a calculated one from the Alexandria database", "space_group": "I-4", "cell": {"a": 5.964, "c": 7.783}, "sites": [["K", "2a", 0, 0, 0], ["K", "2c", 0, 0.5, 0.25], ["Co", "2b", 0, 0, 0.5], ["Sn", "2d", 0, 0.5, 0.75], ["O", "8g", 0.1492, 0.2581, 0.6147]]}}, "notes_on_the_results": {"notes": ["Through its 4 O, Co shares corners with 4 Sn. Through its 4 O, Sn shares corners with 4 Co. That count leaves out K.", "The crystal lies 46 meV per atom above another structure of this formula, one from our own calculations in space group C2/m. That structure has a formation energy of −1.719 eV per atom and 13.4 Å³ per atom, and is listed with 8 atoms in its primitive cell. On its own mesh of k-points, that structure's gap is 2.3 eV in r²SCAN+U (a full calculation may find another magnetic order, and a gap that differs by about 1 eV).", "The CoO in the mixture lies 4 meV per atom below its usual form, which is in space group Fm-3m (COD 1533087).", "Occupations of the d shells' natural orbitals, out of 1 for each spin, with U = 2.3 eV on Co: Co, majority 1.00, 0.99 × 4 and minority 0.99, 0.98, 0.13, 0.08 × 2.", "The electrons with a U may settle in several states, and this is the lowest that a search found in this cell.", "The band gap runs from the top of the valence bands at the zone-boundary point k = (0.5, 0.5, 0.5) in the minority spin to the bottom of the conduction bands at Γ in the other. The least direct gap within one spin lies at Γ. Here k is in the reciprocal axes of the conventional cell."]}, "run_times": {"relaxation_and_ground_state": ["The learned potential PET-OMat, first guess at the structure, which DFT may not use (8 atoms): 9 s on 4 vCPUs (AMD EPYC).", "r²SCAN+U single point, 12 runs (spin-polarised): from 12 s (8 atoms, 4×4×4 k-mesh, light settings) to 76 s (8 atoms, 8×8×8 k-mesh) on 4 vCPUs (Intel Xeon), summing to 6.5 min.", "r²SCAN+U single point, 2 runs (spin-polarised): 38 s (16 atoms, 256 k-points) and 1.9 min (32 atoms, 128 k-points) on 16 vCPUs.", "r²SCAN+U search for the lowest filling of the orbitals, 2 runs (8 atoms, 16 k-points, spin-polarised, light settings): 11 to 27 s each on 4 vCPUs (Intel Xeon).", "r²SCAN+U relaxation (8 atoms, 4×4×4 k-mesh, spin-polarised, 6 steps): 35 s on 4 vCPUs (Intel Xeon).", "r²SCAN+U single point (8 atoms, 4×4×4 k-mesh, light settings): 13 s on 4 vCPUs (Intel Xeon).", "r²SCAN+U single point with band energies, 2 runs (8 atoms, 8×8×8 k-mesh, spin-polarised): 18 s (bands at 22 k-points) and 27 s (bands at 73 k-points) on 16 vCPUs (Intel Xeon).", "r²SCAN+U single point with band energies (8 atoms, 4×4×4 k-mesh, bands at 11 k-points, spin-polarised): 23 s on 4 vCPUs (Intel Xeon).", "r²SCAN+U+SOC single point with band energies (8 atoms, 4×4×4 k-mesh, bands at 11 k-points): 44 s on 4 vCPUs (Intel Xeon).", "Together these used 90 vCPU-minutes."]}}